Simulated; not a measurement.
{"formula": "Mg5Au3Zn", "space_group": "P6_3/mcm", "property": "relaxed structure and formation energy", "method": {"name": "r²SCAN", "program": "our DFT code", "known_error": "On alloys and other crystals with few anions or none in our tests, it missed measured formation enthalpies by 0.05 eV per atom and volumes by 1.5% on average. Its competing phases and elements may have used any of our builds. Put on one zero, their energies agreed within 0.13 meV per atom in nine of ten, but about one magnetic run in fifty ended in another state."}, "notes": ["A learned potential took the relaxation's first steps, and DFT finished it. No distortion of lower symmetry was looked for, except any that an order of spins or orbitals brings, so the crystal may be unstable against one.", "The values with spin–orbit coupling rest on a further run, with no atom moved. All the others leave it out. In our tests on six compounds, our DFT code and VASP differed by 0.01 eV per atom on average in the coupling's effect on the formation energy.", "The hull is built from a list of measured and predicted phases of these elements, in the same method. Most of those were relaxed by a learned potential and then loosely by DFT, which in a few left the potential's cell as it was.", "In our tests the cohesive energies of 22 transition metals missed by 0.4 eV per atom on average, and a compound carries its elements' errors in proportion.", "The states at the Fermi level are averaged over about 0.1 eV.", "A label such as Mg1 counts that element's sites, in the structure's order.", "The formation energy is relative to hcp Mg, fcc Au and hcp Zn.", "Our list of phases has no other structure of this formula, so none was compared."], "values": {"formation_energy_eV_per_atom": -0.455, "energy_above_hull_meV_per_atom": 36, "cohesive_energy_eV_per_atom": 2.71, "band_gap_eV": 0.0, "states_at_fermi_level_per_eV_per_atom": 0.3, "unenhanced_sommerfeld_coefficient_mJ_per_K2_per_mol_of_atoms": 0.7, "density_g_per_cm3": 7.97, "volume_Å3_per_atom": 18.01, "magnetic_order": "none", "formation_energy_with_spin_orbit_eV_per_atom": -0.466, "band_gap_with_spin_orbit_eV": 0.0, "states_at_fermi_level_with_spin_orbit_per_eV_per_atom": 0.3, "dimensions_of_bonding": 3, "is_polar": false, "nearest_neighbours_Å": {"Mg–Au": 2.7, "Mg–Mg": 2.87, "Zn–Zn": 2.87}, "neighbours": {"Mg1": "8 Mg (2 at 2.87 and 6 at 3.15 Å) and 6 Au at 2.97 Å", "Mg2": "5 Au (1 at 2.70, 2 at 2.71 and 2 at 2.90 Å), 2 Zn at 2.87 Å and 4 Mg at 3.15 Å", "Au": "9 Mg at 2.70 to 2.97 Å and 2 Zn at 3.22 Å", "Zn": "2 Zn at 2.87 Å, 6 Mg at 2.87 Å and 6 Au at 3.22 Å"}, "shortest_distances_of_other_pairs_Å": {"Au–Au": 3.69}, "lowest_mixture_of_other_formulas": [{"formula": "Mg5Au3", "space_group": "I4/mcm", "share_of_atoms": 0.741, "formation_energy_eV_per_atom": -0.542, "structure_is_from": "Alexandria"}, {"formula": "Mg2AuZn3", "space_group": "R-3m", "share_of_atoms": 0.222, "formation_energy_eV_per_atom": -0.299, "structure_is_by_analogy": true}, {"formula": "MgAu", "space_group": "Pm-3m", "share_of_atoms": 0.037, "formation_energy_eV_per_atom": -0.61, "structure_is_from": "the Materials Project"}], "energy_above_that_mixture_meV_per_atom": 36}, "structure": {"cell": {"a": 8.073, "c": 5.745}, "sites": [["Mg", "4d", "1/3", "2/3", 0], ["Mg", "6g", 0.3082, 0, 0.25], ["Au", "6g", 0.6432, 0, 0.25], ["Zn", "2b", 0, 0, 0]], "relaxed_in": "r²SCAN", "before_relaxation": {"source": "a calculated one from the Alexandria database", "space_group": "P6_3/mcm", "cell": {"a": 8.222, "c": 5.702}, "sites": [["Mg", "4d", "1/3", "2/3", 0], ["Mg", "6g", 0.3056, 0, 0.25], ["Au", "6g", 0.6393, 0, 0.25], ["Zn", "2b", 0, 0, 0]]}}, "notes_on_the_results": {"notes": ["No lower state came from starting with parallel spins."]}, "run_times": {"relaxation_and_ground_state": ["The learned potential PET-MAD, first guess at the structure, which DFT may not use (18 atoms): 12 s on 4 vCPUs (Intel Xeon).", "Our DFT code, r²SCAN single point, 5 runs (18 atoms): from 11 s (150 k-points, light settings) to 23 s (150 k-points, spin-polarised, light settings) on 4 vCPUs (AMD EPYC), summing to 88 s.", "Our DFT code, r²SCAN relaxation, 2 runs (18 atoms): 9 s (175 k-points, 6 steps) and 17 s (324 k-points, 4 steps) on 16 vCPUs (AMD EPYC).", "Our DFT code, r²SCAN single point with band energies (18 atoms, 175 k-points, bands at 78 k-points): 12 s on 16 vCPUs (AMD EPYC).", "Our DFT code, r²SCAN single point with density of states (18 atoms, 80 k-points, 640-point k-mesh for the density of states): 14 s on 16 vCPUs (AMD EPYC).", "Our DFT code, r²SCAN+SOC single point with density of states (18 atoms, 80 k-points, 640-point k-mesh for the density of states): 28 s on 16 vCPUs (AMD EPYC).", "Together these used 28 vCPU-minutes."]}}